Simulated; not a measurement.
{"fragment": "Ti(N(CH3)2)3Cp", "formula": "TiC11H23N3", "abbreviations": {"Cp": "cyclopentadienyl, C5H5"}, "face": "γ-TiAl(110)", "about": "Part of a network of reactions for the thermal atomic layer deposition of TiAl on itself. The slab was cut from the crystal at rev-vdW-DF2's lattice (a = 2.808, c = 4.064 Å), and is 8.4 Å thick, with its lowest 57% of atoms held and Al outermost. Its indices are those of the usual four-atom cell, whose a is √2 times that one. In rev-vdW-DF2 it had the lowest surface energy, by only 1 to 3%, of 8 endings of 5 low-index faces that aren't polar, each in its smallest cell, at chemical potentials midway between those of the film's equilibria with its two neighbouring solids. In rev-vdW-DF2's tests of this slab with Cl, CO and an adatom, a finer k-mesh than the energies' moved an energy of adsorption by up to 0.02 eV (1.3%), a wider cell (where the site was the same) by 0.02 eV (1.4%), and more held layers by 0.09 eV (6.0%), where the percentages are of those energies' mean size. The film is taken to be this form of the crystal, though it may grow in another, or be amorphous. The clean slab has no moment in rev-vdW-DF2, but r²SCAN+rVV10 has a magnetic state that is 5 meV an atom lower, which isn't used.", "method": "Plane-wave PAW DFT. rev-vdW-DF2 made the structures and vibrations, from starts that learned potentials proposed, and r²SCAN+rVV10, optB88-vdW and RPBE are single points on those structures. optB88-vdW is close kin to rev-vdW-DF2, so their agreement shows little, and RPBE has no dispersion, so it binds large fragments too weakly. A star marks what is adsorbed. Each fragment is alone in its cell on a clean face, where a film that grows is crowded and rough. Energies are electronic, with no zero-point energy unless they say so. The slab is Al64Ti48, with its lowest 64 atoms held, in a cell of 1.83 nm² by 30 Å, with a dipole correction. Its k-mesh is 2×2 shifted for structures and 2×2 shifted for energies, which are extrapolated from a Gaussian smearing of 0.2 eV. Each energy had a search for lower electronic states. rev-vdW-DF2's also tested for a magnet, and the other methods have spin only where it found one. Free molecules and solids were relaxed in rev-vdW-DF2 too, in cells and meshes of their own, and each method has one cutoff for them and the slab. Atoms count as bonded within 1.22 times the sum of their covalent radii plus 0.1 Å, and hollows of different stacking aren't told apart. Wavenumbers are with the slab held still, so by the reduced mass the stretch of a bond to one of its atoms is too low, by up to about half where that atom is much the lighter.", "search": "The learned potential PET-MAD relaxed 112 starts, which were made by bringing the free molecule down onto the face, so a form that lies behind a barrier isn't among them. It then tried 96 changes to the lowest. Another learned potential relaxed 144 more starts. DFT relaxed 4 of the proposed structures. Its metal stayed off the slab. ", "known_errors": ["Against 9 binding energies of H, O and small molecules on Ru, Rh and Ir, derived from measurements, the mean absolute error was 0.33 eV (29% of the mean size) in rev-vdW-DF2, 0.49 (43%) in r²SCAN+rVV10, 0.33 (29%) in optB88-vdW and 0.29 (25%) in RPBE. In rev-vdW-DF2, all of them were too strong. RPBE's error is mostly that of NH₃ and two alkanes, which it binds too weakly or not at all. In rev-vdW-DF2, 7 differences between them of over 0.2 eV (0.61 on average) were 25% off, and 100% had the right sign. So rev-vdW-DF2 missed our pass mark (0.2 eV and 25%, with differences under 50% off and 85% right in sign). Trends between faces are barely tested. No measured case had a halogen, a precursor or a large ligand, or was on Mo or a compound.", "In all 26 whole reactions that were checked against tabulated enthalpies (of metal halides, carbonyls and RuO₄), all four methods put the way from the gaseous precursor to the film too far uphill, by a mean 1.6 to 1.9 eV a molecule (47% to 57% of the mean size). Their spread doesn't show this error, and how it's shared among the steps is unknown.", "A random 75 early fragments were searched again, about three times as hard and from another seed. In rev-vdW-DF2 that found a state over 0.1 eV lower (3% of a mean formation energy) in 6 of them, by at most 0.8 eV. The larger ones among them had had about 50 to 65 starts on PET-MAD, where later ones have 112."], "adsorption_energy_eV": {"reaction": "Ti(N(CH3)2)3Cp(g) → Ti(N(CH3)2)3(Cp)*", "rev-vdW-DF2": -1.05, "r²SCAN+rVV10": -1.14, "optB88-vdW": -1.19, "RPBE": 0.54, "range": "1.73 eV, 177% of their mean size (0.14 eV without RPBE)", "signs": "differ, but only by RPBE's"}, "formation_energy_eV": {"reaction": "Ti(solid) + 11 CH4(g) + 3 NH3(g) → Ti(N(CH3)2)3(Cp)* + 15 H2(g)", "rev-vdW-DF2": 8.31, "r²SCAN+rVV10": 9.52, "optB88-vdW": 7.86, "RPBE": 12.36, "range": "4.50 eV, 47% of their mean size (1.66 eV without RPBE)", "signs": "agree"}, "desorption": {"about": "Whole, by detailed balance with an ideal gas, assuming that every collision sticks with no barrier, on 15 sites a nm². It may react sooner. The adsorbate's atoms vibrate harmonically on a rigid slab, with imaginary modes and those under 50 cm⁻¹ raised to that, which understates the entropy of what is loosely bound.", "°C": [200, 300, 400], "rev-vdW-DF2_zero_point_change_on_adsorbing_eV": 0.07, "free_energy_of_adsorption_at_10_Pa_eV": {"rev-vdW-DF2": [0.6, 0.92, 1.25], "r²SCAN+rVV10": [0.51, 0.84, 1.16], "optB88-vdW": [0.46, 0.79, 1.11]}, "log10_rate_constant_per_s": {"rev-vdW-DF2": [10.1, 11.8, 13.0], "r²SCAN+rVV10": [9.1, 11.0, 12.3], "optB88-vdW": [8.6, 10.6, 12.0], "range": [1.5, 1.2, 1.0]}, "unbound_at_this_structure_or_too_weakly_bound_for_a_rate_in": ["RPBE"]}, "in_rev-vdW-DF2": {"bonded": "N to 1 Al", "bonds_to_the_slab_Å": {"N15–Al(s)": [2.11]}, "own_bonds_Å": {"Ti1–N6": 1.94, "C2–N6": 1.45, "N6–C7": 1.45, "Ti1–N15": 2.22, "C11–N15": 1.48, "N15–C16": 1.49, "Ti1–N24": 1.91, "C20–N24": 1.45, "N24–C25": 1.46, "Ti1–C29": 2.37, "Ti1–C31": 2.38, "C29–C31": 1.42, "Ti1–C33": 2.39, "C31–C33": 1.42, "Ti1–C35": 2.41, "C33–C35": 1.42, "Ti1–C37": 2.39, "C29–C37": 1.42, "C35–C37": 1.41}, "bader_charge_e": -0.24, "bader_charges_e": {"Ti1": 1.87, "C2": 0.34, "N6": -1.08, "C7": 0.34, "C11": 0.28, "N15": -1.29, "C16": 0.26, "C20": 0.33, "N24": -1.09, "C25": 0.29, "C29": -0.16, "C31": -0.12, "C33": -0.13, "C35": -0.14, "C37": -0.16}, "work_function_eV": {"clean": 4.27, "with_it": 3.2}, "largest_move_of_a_slab_atom_Å": 0.39, "wavenumbers_cm-1": "33 39 43 54 61 66 90 103 124 131 143 162 176 187 189 207 217 224 229 234 244 252 273 280 284 295 307 338 359 366 384 405 416 490 548 564 599 601 799 809 811 832 835 861 896 902 920 943 989 1008 1021 1030 1033 1049 1056 1057 1060 1061 1073 1094 1106 1113 1127 1132 1132 1175 1222 1229 1252 1363 1370 1370 1378 1384 1395 1401 1407 1409 1411 1417 1423 1424 1428 1431 1432 1436 1438 1441 1443 1448 1455 2829 2841 2853 2858 2864 2869 2892 2900 2903 2906 2924 2945 3003 3015 3019 3025 3040 3051 3085 3102 3129 3141 3149", "poses_and_their_eV_above_it_on_the_structures_mesh": [["N to 1 Al", 0.0], ["N to 1 Al (×2)", 0.18], ["N to 1 Al (×2)", 0.33]], "structure_Å": "Ti1 0.00 0.00 3.84; C2 -1.53 0.89 6.24; H3 -2.59 0.74 6.51; H4 -0.97 1.02 7.19; H5 -1.46 1.83 5.68; N6 -1.03 -0.24 5.47; C7 -1.04 -1.43 6.30; H8 -2.07 -1.69 6.61; H9 -0.60 -2.29 5.77; H10 -0.45 -1.27 7.23; C11 -1.62 2.35 2.81; H12 -2.49 2.79 2.28; H13 -0.74 2.92 2.48; H14 -1.79 2.52 3.89; N15 -1.49 0.91 2.48; C16 -2.82 0.31 2.78; H17 -3.62 0.85 2.25; H18 -3.04 0.34 3.87; H19 -2.86 -0.73 2.43; C20 1.50 -2.72 3.25; H21 2.46 -2.19 3.21; H22 1.52 -3.45 4.09; H23 1.40 -3.31 2.31; N24 0.38 -1.81 3.40; C25 -0.87 -2.54 3.26; H26 -1.74 -1.94 3.56; H27 -0.87 -3.45 3.88; H28 -1.03 -2.85 2.20; C29 1.12 2.02 4.36; H30 0.53 2.90 4.60; C31 1.57 1.05 5.29; H32 1.39 1.04 6.36; C33 2.28 0.06 4.56; H34 2.73 -0.84 4.98; C35 2.28 0.43 3.19; H36 2.74 -0.11 2.36; C37 1.56 1.64 3.07; H38 1.35 2.15 2.13; Al(s) -1.26 0.79 0.38"}, "run_times": ["a search for a fragment's poses with the learned potential PET-MAD (150 atoms): 1,693 s on 16 vCPUs (AMD EPYC).", "relaxations with a learned potential, and not DFT (150 atoms): 47 s on one shared H100.", "rev-vdW-DF2 relaxation of a slab, 5 runs (112 to 150 atoms): 58 to 1,992 s each on 16 vCPUs (AMD EPYC, Intel Xeon).", "rev-vdW-DF2 single point on a slab, with a search for lower electronic states, 3 runs (112 to 150 atoms): 33 to 625 s each on 16 vCPUs (AMD EPYC).", "r²SCAN+rVV10 single point on a slab, with a search for lower electronic states, 2 runs (112 to 150 atoms): 129 to 156 s each on 16 vCPUs (AMD EPYC).", "optB88-vdW single point on a slab, with a search for lower electronic states, 2 runs (112 to 150 atoms): 51 to 84 s each on 16 vCPUs (AMD EPYC, Intel Xeon).", "RPBE single point on a slab, with a search for lower electronic states, 2 runs (112 to 150 atoms): 77 to 94 s each on 16 vCPUs (Intel Xeon).", "rev-vdW-DF2 force constants of an adsorbate by finite differences in the DFT code, 7 runs (150 atoms): 878 to 4,740 s each on 16 vCPUs (AMD EPYC, Intel Xeon)."]}